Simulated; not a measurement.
{"formula": "CuHAsO4·H2O", "space_group": "P-1", "property": "magnetic ordering temperature, exchange couplings and magnons", "method": {"name": "r²SCAN+U+rVV10 (U = 3 eV on Cu) fit to collinear orders' energies, with a classical Monte Carlo", "program": "The DFT code and UppASD 6.0.2", "known_error": "Our tests had too few crystals with such spins to give its error."}, "notes": ["These values belong to the calculated collinear order, which may well not be the real one, and another order would have others.", "The couplings are from the energies of collinear orders, with the relaxed crystal held. 62 runs were made, in cells of up to 160 atoms. The k-meshes have 8 to 18 points.", "Without a U, this fit gave KCuF₃ five times its measured temperature, so with spins on Cu its temperatures may be far too high.", "The Curie–Weiss temperature is much rougher than an ordering temperature, and can have the wrong sign where couplings compete.", "A coupling's neighbours are the number of such pairs that an atom of its first site has, on average.", "With the same couplings, quantum spins S would have mean-field and Curie–Weiss temperatures (S + 1)/S times as large as these classical ones.", "With a U the couplings and magnons may still be too strong. Classical spins order too low, which can hide that in the temperature.", "An element's sites are numbered as they come in the structure.", "The remaining notes are on the crystal's structure and ground state.", "In our tests on ten oxides and oxychlorides of divalent Cu, the gap in r²SCAN with a U missed measured ones by 0.4 eV on average, and was from 1.0 too narrow to 0.4 too wide.", "r²SCAN+U+rVV10 can choose the wrong magnetic order, or give one to a crystal that really has none."], "caution": "Some of these results are doubtful; see the notes after them.", "structure": {"cell": {"a": 6.419, "b": 8.012, "c": 15.508, "alpha": 86.88, "beta": 83.44, "gamma": 84.47}, "sites": [["Cu", "2i", 0.1123, 0.1451, 0.0482], ["Cu", "2i", 0.1472, 0.0872, 0.4327], ["Cu", "2i", 0.3616, 0.3636, 0.5436], ["Cu", "2i", 0.3881, 0.4079, 0.9385], ["H", "2i", 0.0609, 0.1627, 0.2785], ["H", "2i", 0.0954, 0.9024, 0.1684], ["H", "2i", 0.1124, 0.6303, 0.2413], ["H", "2i", 0.1494, 0.3168, 0.319], ["H", "2i", 0.1554, 0.5036, 0.6857], ["H", "2i", 0.2086, 0.658, 0.8533], ["H", "2i", 0.2753, 1.015, 0.1782], ["H", "2i", 0.3477, 0.9187, 0.7491], ["H", "2i", 0.367, 0.8267, 0.3561], ["H", "2i", 0.3321, 0.6205, 0.6907], ["H", "2i", 0.3919, 0.3808, 0.7738], ["H", "2i", 0.4316, 0.1969, 0.8205], ["As", "2i", 0.0852, 0.5579, 0.1032], ["As", "2i", 0.1413, 0.6377, 0.4109], ["As", "2i", 0.3516, 0.971, 0.6043], ["As", "2i", 0.3945, 0.8542, 0.9064], ["O", "2i", 0.0233, 0.3724, 0.1461], ["O", "2i", 0.0791, 0.3226, 0.5215], ["O", "2i", 0.0993, 0.344, 0.9571], ["O", "2i", 0.0804, 0.6941, 0.1859], ["O", "2i", 0.11, 0.5177, 0.3297], ["O", "2i", 0.1283, 0.0201, 0.1639], ["O", "2i", 0.1596, 0.1924, 0.3171], ["O", "2i", 0.1523, 0.9527, 0.5438], ["O", "2i", 0.1666, 0.9136, 0.9656], ["O", "2i", 0.2091, 0.8272, 0.3605], ["O", "2i", 0.2728, 0.8714, 0.7019], ["O", "2i", 0.3089, 0.5038, 0.684], ["O", "2i", 0.3226, 0.5527, 0.0428], ["O", "2i", 0.3457, 0.5716, 0.4686], ["O", "2i", 0.3641, 0.667, 0.8595], ["O", "2i", 0.3916, 0.1687, 0.6269], ["O", "2i", 0.4099, 0.1795, 0.03], ["O", "2i", 0.4327, 0.1403, 0.4413], ["O", "2i", 0.4525, 0.3174, 0.8228], ["O", "2i", 0.4551, 0.9871, 0.8215]], "relaxed_in": "r²SCAN+U+rVV10 (U = 3 eV on Cu)", "starting_structure": "a measured one from the Crystallography Open Database"}, "values": {"neel_temperature_K": 5.9, "mean_field_temperature_K": 56, "curie_weiss_temperature_K": -41, "model_keeps_the_order": null, "magnon_bandwidth_meV": null, "mean_spins_with_what_they_induce_μB": {"Cu1": 1.0, "Cu2": 1.0, "Cu3": 1.0, "Cu4": 1.0}, "chief_couplings": [{"pair": "Cu2–Cu2", "distance_Å": 3.03, "neighbours": 1, "spins": "opposed", "J_meV": -8.7}, {"pair": "Cu2–Cu2", "distance_Å": 5.24, "neighbours": 1, "spins": "parallel", "J_meV": -1.5}, {"pair": "Cu2–Cu2", "distance_Å": 6.42, "neighbours": 2, "spins": "opposed", "J_meV": -1.4}, {"pair": "Cu4–Cu4", "distance_Å": 3.04, "neighbours": 1, "spins": "opposed", "J_meV": -5.5}, {"pair": "Cu4–Cu4", "distance_Å": 5.23, "neighbours": 1, "spins": "parallel", "J_meV": -0.8}, {"pair": "Cu4–Cu4", "distance_Å": 6.42, "neighbours": 2, "spins": "opposed", "J_meV": -1.1}, {"pair": "Cu3–Cu3", "distance_Å": 3.1, "neighbours": 1, "spins": "opposed", "J_meV": -13.0}, {"pair": "Cu3–Cu3", "distance_Å": 5.23, "neighbours": 1, "spins": "parallel", "J_meV": -0.49}, {"pair": "Cu3–Cu3", "distance_Å": 6.1, "neighbours": 1, "spins": "parallel", "J_meV": 0.1}, {"pair": "Cu3–Cu3", "distance_Å": 6.42, "neighbours": 2, "spins": "opposed", "J_meV": -0.9}, {"pair": "Cu1–Cu4", "distance_Å": 3.18, "neighbours": 1, "spins": "opposed", "J_meV": -2.0}, {"pair": "Cu1–Cu4", "distance_Å": 4.57, "neighbours": 1, "spins": "opposed", "J_meV": 0.02}, {"pair": "Cu1–Cu4", "distance_Å": 5.06, "neighbours": 1, "spins": "parallel", "J_meV": -0.01}, {"pair": "Cu1–Cu4", "distance_Å": 5.22, "neighbours": 1, "spins": "opposed", "J_meV": -0.01}, {"pair": "Cu1–Cu4", "distance_Å": 5.34, "neighbours": 1, "spins": "parallel", "J_meV": 0.09}, {"pair": "Cu1–Cu4", "distance_Å": 5.7, "neighbours": 1, "spins": "parallel", "J_meV": 0.01}, {"pair": "Cu1–Cu1", "distance_Å": 3.35, "neighbours": 1, "spins": "opposed", "J_meV": -0.18}, {"pair": "Cu1–Cu1", "distance_Å": 5.37, "neighbours": 1, "spins": "parallel", "J_meV": 0.08}, {"pair": "Cu1–Cu1", "distance_Å": 5.89, "neighbours": 1, "spins": "parallel", "J_meV": 0.02}, {"pair": "Cu1–Cu1", "distance_Å": 6.42, "neighbours": 2, "spins": "opposed", "J_meV": -1.4}, {"pair": "Cu2–Cu3", "distance_Å": 3.36, "neighbours": 1, "spins": "parallel", "J_meV": 0.41}, {"pair": "Cu2–Cu3", "distance_Å": 4.59, "neighbours": 1, "spins": "parallel", "J_meV": 0.02}, {"pair": "Cu2–Cu3", "distance_Å": 5.07, "neighbours": 1, "spins": "opposed", "J_meV": 0.09}, {"pair": "Cu2–Cu3", "distance_Å": 5.44, "neighbours": 1, "spins": "opposed", "J_meV": 0.04}, {"pair": "Cu2–Cu3", "distance_Å": 6.03, "neighbours": 1, "spins": "opposed", "J_meV": 0.04}, {"pair": "Cu3–Cu4", "distance_Å": 6.18, "neighbours": 1, "spins": "parallel", "J_meV": -0.02}]}, "ground_state": {"method": "r²SCAN+U+rVV10", "program": "dft", "energy_above_hull_meV_per_atom": 0, "magnetic_order": "antiferromagnetic"}, "notes_on_the_results": {"notes": ["They are fitted to E = −Σ J e·e over pairs of unit vectors, so a positive J favours parallel spins. There are 34 couplings, out to 7.4 Å, which take in those of longer bonds. Of the couplings, 8 are too small to tell from none, and taken as none. The fit misses the energies by 0.01 meV per spin, where those energies span 10 meV per spin.", "All of one atom's couplings add up to: Cu1 +5.13, Cu2 +10.3, Cu3 +14.7, Cu4 +8.99 meV. In such a sum each counts as positive where it favours this order. In the model, parallel spins lie 10 meV per spin above this order, with the structure held.", "Cooled in UppASD, the model ends in another collinear order, 0.01 meV per spin below this order. That gain is 0.2% of the cooled state's energy. In that state the Cu3–Cu4 pairs at 6.18 Å that are parallel in this order have a mean cosine of −1.00. The gain is under twice what the fit misses its own energies by, so it doesn't show which state is really lower.", "In a classical Monte Carlo (UppASD) the cooled state orders at 5.9 K, against 56 K in mean field. That state isn't the collinear order that was calculated, but is nearly level with it and has no net moment either, so its temperatures are taken for the crystal's. In one direction its order has next to no stiffness, since its layers or chains are hardly coupled or since couplings cancel, and a lone layer or chain of such spins never quite orders. So the Monte Carlo's figure is only an estimate: the temperature at which the order spreads across the finite sample that was simulated, or across one of its layers. Whether and where the real crystal orders would depend on its anisotropy and on quantum fluctuations, which are left out."]}, "run_times": {"this_property": ["r²SCAN+U+rVV10 single point, 62 runs (spin-polarised): from 35 s (80 atoms, 18 k-points) to 4.5 min (160 atoms, 8 k-points) on 16 vCPUs (Intel Xeon), summing to 2.2 h.", "UppASD, classical Heisenberg Monte Carlo temperature scan with the model's ground state and spin waves (16 spins and 84 couplings per cell, supercells of some thousands of spins): 70 s on 16 vCPUs (AMD EPYC).", "Together these used 36 vCPU-hours."]}}